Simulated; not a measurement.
{"formula": "Ba2Cu2ThSe5", "space_group": "C2/m", "property": "lattice thermal conductivity", "of": {"temperature_K": 300}, "method": {"name": "the phonons' Boltzmann equation with three-phonon, four-phonon and isotope scattering, and wave-like tunnelling between branches, on forces from r²SCAN+rVV10", "program": "The DFT code, phono3py 4.13 and FourPhonon 1.3, with our own scripts for the force constants", "known_error": "In our test of r²SCAN near 300 K on 44 crystals that are bonded in three dimensions, it lay typically 13% above single crystals' measured values and 50% above polycrystals', and one in ten was off by a factor of 2."}, "notes": ["The crystal is taken as perfectly ordered, and any mixing of its elements on one kind of site, as in a solid solution, would usually lower the conductivity, and greatly if their masses differ widely.", "The conductivity is a mean over directions, for the perfect lattice as it is at 0 K, whether or not that survives to this temperature.", "The force constants were fitted to the forces in 142 randomly displaced supercells, with Born charges found by perturbation theory with r²SCAN.", "The strongest bonds set the cubic forces' share, which says little of a loosely held atom.", "The carriers' medians are weighted by the heat that each mode carries, and that of the free path needn't be the product of the other two. These medians follow whichever modes still carry the heat, so more scattering can raise them.", "Branches are counted from the lowest at each wavevector.", "The phonons' mesh has 910 wavevectors, and a listed mode's share of the heat is that of all its equivalent wavevectors together. The modes nearest Γ also stand for the longer waves that the mesh misses, so their shares, and those of the lowest frequencies, depend on the mesh.", "Tunnelling between branches is in the conductivity, and is left out of the shares of the heat and of the medians.", "An element's sites are numbered in the order in which the structure lists them.", "Wavevectors q are in the reciprocal axes of the conventional cell.", "The vibrations are calculated without spin–orbit coupling, which can shift them with such heavy atoms.", "The remaining notes are on the crystal's structure and ground state.", "r²SCAN+rVV10 puts Cu's and Ag's filled d levels too high, so such a compound's gap is typically 0.6 to 1.1 eV too narrow, and can close."], "structure": {"cell": {"a": 14.08, "b": 4.255, "c": 9.734, "beta": 115.63}, "sites": [["Ba", "4i", 0.1753, 0, 0.6928], ["Cu", "4i", 0.4482, 0, 0.7084], ["Th", "2a", 0, 0, 0], ["Se", "2d", 0, 0.5, 0.5], ["Se", "4i", 0.149, 0, 0.3165], ["Se", "4i", 0.3807, 0, 0.0652]], "relaxed_in": "r²SCAN+rVV10", "starting_structure": "a calculated one from the Open Quantum Materials Database"}, "values": {"conductivity_W_per_m_K": 1.8, "conductivity_by_axis_W_per_m_K": {"a": 1.5, "b": 2.6, "c": 1.5}, "principal_conductivities_W_per_m_K": [1.4, 1.5, 2.6], "isotopically_pure_conductivity_W_per_m_K": 1.9, "conductivity_in_100_nm_grains_W_per_m_K": 1.4, "conductivity_by_axis_within_one_100_nm_grain_W_per_m_K": {"a": 1.0, "b": 2.0, "c": 1.1}, "frequency_below_which_heat_is_carried_in_100_nm_grains_cm-1": {"50%": 41, "90%": 78}, "percent_of_heat_by_the_lowest_three_branches_in_100_nm_grains": 70, "lattice_thermal_diffusivity_mm2_per_s": 1.2, "isochoric_heat_capacity_MJ_per_m3_K": 1.53, "heat_carriers": {"median_free_path_nm": 28, "median_speed_km_per_s": 1.8, "median_lifetime_ps": 14, "percent_of_heat_capacity_that_carries_half_the_heat": 1.1}, "frequency_below_which_heat_is_carried_cm-1": {"50%": 36, "90%": 69}, "percent_of_heat_by_frequency_cm-1": {"0 to 20": 19, "20 to 30": 19, "30 to 40": 19, "40 to 50": 17, "50 to 60": 10, "60 to 70": 6, "70 to 80": 3, "80 to 90": 2, "90 to 100": 1, "over 100": 4}, "percent_of_heat_by_branch": {"1": 29, "2": 24, "3": 25, "4": 5, "5": 4, "6": 3, "7 to 30": 11}, "modes_that_carry_the_most_heat": [{"branch": 3, "at": "q = (1/5, 0, 0)", "equivalent_wavevectors": 2, "frequency_cm-1": 18, "speed_km_per_s": 3.3, "lifetime_ps": 59, "percent_of_heat": 2.1}, {"branch": 3, "at": "q = (0, 1/13, 0)", "equivalent_wavevectors": 2, "frequency_cm-1": 24, "speed_km_per_s": 3.9, "lifetime_ps": 31, "percent_of_heat": 2.0}, {"branch": 3, "at": "q = (0, 1/13, 1/7)", "equivalent_wavevectors": 4, "frequency_cm-1": 29, "speed_km_per_s": 3.5, "lifetime_ps": 23, "percent_of_heat": 1.8}, {"branch": 3, "at": "q = (1/5, 0, −1/7)", "equivalent_wavevectors": 2, "frequency_cm-1": 21, "speed_km_per_s": 3.7, "lifetime_ps": 37, "percent_of_heat": 1.8}, {"branch": 3, "at": "q = (0, 0, 1/7)", "equivalent_wavevectors": 2, "frequency_cm-1": 19, "speed_km_per_s": 3.6, "lifetime_ps": 37, "percent_of_heat": 1.6}, {"branch": 3, "at": "q = (1/5, 1/13, 0)", "equivalent_wavevectors": 4, "frequency_cm-1": 31, "speed_km_per_s": 3.7, "lifetime_ps": 17, "percent_of_heat": 1.5}, {"branch": 3, "at": "q = (1/5, 1/13, −1/7)", "equivalent_wavevectors": 4, "frequency_cm-1": 31, "speed_km_per_s": 3.6, "lifetime_ps": 17, "percent_of_heat": 1.4}, {"branch": 1, "at": "q = (1/5, 0, −1/7)", "equivalent_wavevectors": 2, "frequency_cm-1": 10, "speed_km_per_s": 2.0, "lifetime_ps": 94, "percent_of_heat": 1.2}], "heat_capacity_weighted_anharmonic_linewidth_percent_of_frequency": 2.6, "cubic_forces_at_classical_thermal_displacements_percent_of_harmonic": 22, "four_phonon_percent_of_heat_carrying_phonons_scattering": 9, "tunnelling_percent_of_conductivity": 6}, "ground_state": {"method": "r²SCAN+rVV10", "program": "dft", "energy_above_hull_meV_per_atom": 0, "magnetic_order": "none"}, "notes_on_the_results": {"notes": ["The direction of the lowest principal value lies 15° from the normal to b and c.", "The conductivity would be 9% higher without four-phonon scattering, and unchanged in the relaxation-time approximation.", "Our own correction for the longest sound waves, which phono3py's mesh samples poorly, gives 11% of the conductivity.", "The grains' walls are taken to scatter every phonon. The conductivity in grains includes 0.12 W/(m K) of tunnelling, which was calculated again with the walls' scattering added to the modes' widths. The values by axis within one grain include tunnelling.", "Tunnelling isn't calculated again for the mean values without four-phonon scattering and with one isotope of each element, but is held at 0.12 W/(m K).", "By the fitted force constants, the lowest optical mode at Γ is 57 cm⁻¹, moving the atoms mostly along b, with 35% of its kinetic energy on Ba, 34% on Th and 30% on Se (16% on Se1 and 14% on Se3); and the lowest mode of the waves that double the cell, at the zone-boundary point q = (1, 0, 0), is 32 cm⁻¹, with 36% of its kinetic energy on Ba, 32% on Se (14% on Se3 and 12% on Se1) and 26% on Th. Under 40 cm⁻¹ the fit can be off by tens of cm⁻¹, and can hide a weak instability. A mode can be low because its atoms are heavy, so these shares needn't show which atom is held most loosely.", "A separate calculation of its harmonic spectrum, by frozen waves, found no imaginary mode at its own wavevectors."]}, "run_times": {"this_property": ["Drawing of randomly displaced supercells: 2 s on 4 vCPUs (AMD EPYC).", "r²SCAN+rVV10 single point, 146 runs: from 6 s (30 atoms, 8 k-points) to 46 s (50 atoms, 24 k-points) on 16 vCPUs, summing to 37 min.", "r²SCAN DFPT permittivity and Born charges with their ground state (10 atoms, 108 k-points, further k-points of its own for the field's response): 61 s on 16 vCPUs (AMD EPYC).", "phono3py and FourPhonon, phonon Boltzmann transport with three-phonon scattering and randomly sampled four-phonon processes, after a fit of force constants to given forces (10 atoms, 910 three-phonon q-points): 5.3 min on 16 vCPUs (AMD EPYC).", "Together these used 11 vCPU-hours."]}}